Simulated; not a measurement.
{"formula": "Fe5B2P", "space_group": "I4/mcm", "property": "electric field gradients and quadrupole couplings", "method": {"name": "r²SCAN", "program": "dft", "known_error": "In our tests on 74 crystals, none a known magnet or with a U, 83 quadrupole couplings lay typically 10% from the measured ones, but small ones can be far off, and in four salts with nearly degenerate d orbitals Fe's Mössbauer splittings were mostly 1.6 to 3 times too large."}, "notes": ["The gradients are for atoms at rest. Vzz is the tensor's principal value of largest size. A coupling is the size of eQVzz/h, for the isotope's tabulated quadrupole moment Q (Stone, IAEA, INDC(NDS)-0833, 2021). A site's number counts its element's sites in the structure's order.", "The gradients are those of the magnetic state, whose order, uneven filling of the orbitals or slight distortion can give a site a gradient or an asymmetry that the structure's symmetry forbids. Where it makes a site's atoms differ, the largest is given. An NQR line leaves out the hyperfine field of that order, which would split it.", "The remaining notes are on the crystal's structure and ground state.", "r²SCAN can give a metal moments that are too large, or that the real one lacks, and can choose the wrong order."], "caution": "Some of these results are doubtful; see the notes after them.", "structure": {"cell": {"a": 5.491, "c": 10.279}, "sites": [["Fe", "4c", 0, 0, 0], ["Fe", "16l", 0.1705, 0.6705, 0.1389], ["B", "8h", 0.3837, 0.8837, 0], ["P", "4a", 0, 0, 0.25]], "relaxed_in": "r²SCAN", "starting_structure": "a measured one from the Crystallography Open Database"}, "values": {"sites": {"Fe1": {"Vzz_1e21_V_per_m2": 4.04, "asymmetry": 0.0}, "Fe2": {"Vzz_1e21_V_per_m2": 2.37, "asymmetry": 0.61}, "B": {"Vzz_1e21_V_per_m2": -0.08, "asymmetry": 0.91, "Vzz_axis": "along c", "isotope": "11B", "quadrupole_coupling_size_MHz": 0.082, "highest_NQR_line_MHz": 0.046}, "P": {"Vzz_1e21_V_per_m2": 2.65, "asymmetry": 0.0}}}, "ground_state": {"method": "r²SCAN", "program": "dft", "energy_above_hull_meV_per_atom": 0, "magnetic_order": "ferromagnetic"}, "notes_on_the_results": {"notes": ["By Löwdin's projections, B's p orbital along the axis of Vzz holds 1.02 electrons, and the two across it 0.96 each on average. These counts move charge from anions to cations, so they compare only between sites with like neighbours, and to about 0.03 electron. In our tests an imbalance of under 0.2 electron followed the gradient poorly.", "At Fe1, Fe2 and P, a coarser mesh of k-points may change the gradient by up to a quarter, or by 0.04 × 10²¹ V/m² where it is small.", "Where the asymmetry is near 1, Vzz's sign and axis say little."]}, "run_times": {"this_property": ["r²SCAN single point with electric field gradients, 2 runs (16 atoms, spin-polarised): 19 s (600 k-points) and 30 s (1,152 k-points) on 16 vCPUs (AMD EPYC).", "r²SCAN single point (16 atoms, 600 k-points, spin-polarised): 28 s on 16 vCPUs (AMD EPYC).", "Together these used 21 vCPU-minutes."]}}